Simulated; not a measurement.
{"formula": "AgMn2InTe4", "space_group": "I-42m", "property": "pair of antisites", "of": {"defect": "In and Mn on each other's sites", "charge": 0}, "method": {"name": "r²SCAN+rVV10 supercell, relaxed in a fixed cell", "program": "dft", "known_error": "It wasn't checked against measurement; in our tests larger cells changed it by up to 0.52 eV, and may change it by more where the two atoms aren't neighbours or leave their sites."}, "notes": ["Two nearby atoms of unlike elements, from among Ag, In, Mn and Te, were exchanged in an antiferromagnetic supercell of 64 atoms that repeats every 12.8 Å, and all atoms were relaxed in the fixed cell.", "Only the neutral defect was calculated, though in a crystal with a gap a charged one may cost less.", "The values leave out spin–orbit coupling.", "The remaining notes are on the crystal's structure and ground state.", "Without a U, the gap in r²SCAN+rVV10 of a compound with moments on an open d shell can be several times too narrow.", "With spin–orbit coupling a gap in r²SCAN+rVV10 is usually too narrow, so it needn't be nearer the real one than the gap without.", "r²SCAN+rVV10 can choose the wrong magnetic order, or give one to a crystal that really has none."], "structure": {"cell": {"a": 6.384, "c": 12.572}, "sites": [["Ag", "2a", 0, 0, 0], ["Mn", "4d", 0, 0.5, 0.25], ["In", "2b", 0, 0, 0.5], ["Te", "8i", 0.2485, 0.2485, 0.1302]], "relaxed_in": "r²SCAN+rVV10", "starting_structure": "a calculated one from the Materials Project"}, "values": {"energy_to_exchange_two_nearby_atoms_eV": 0.26}, "ground_state": {"method": "r²SCAN+rVV10", "program": "dft", "energy_above_hull_meV_per_atom": 14, "magnetic_order": "antiferromagnetic"}, "notes_on_the_results": {"notes": ["The cheapest pair that stays exchanged is In–Mn (4.48 Å), whose exchange takes 0.26 eV.", "The mean distance to the atoms that were nearest to each site goes from 2.80 to 2.71 Å with Mn on In's site (4 Te) and from 2.71 to 2.81 Å with In on Mn's site (4 Te).", "The exchanged atoms' moments: Mn +4.3 μB, against +4.3 on its own site. Each is counted in a sphere whose size follows the atom's shortest bond, so part of a change can come from that. The crystal's gap in r²SCAN+rVV10 is 1.48 eV, and the swap leaves no level deep in it, and no free electrons or holes.", "A learned potential (PET-OMat) gave DFT its first guesses, and found no other low minimum by pushing the atoms around this pair, leaving aside any in which it goes back. Also relaxed: Ag–Mn (4.48 Å), 0.03 eV higher; Ag–In (4.51 Å), 0.66 eV higher; In–Te (2.80 Å), 4.10 eV higher; In–Te (5.16 Å), 4.63 eV higher; In–Te (5.30 Å) from its first guess, 4.64 eV higher; Mn–Te (5.28 Å) from its first guess, 4.80 eV higher; Mn–Te (5.28 Å) from a pushed guess, 4.99 eV higher; In–Te (5.30 Å) from a pushed guess, 5.07 eV higher. Mn–Te (2.71 Å) and Mn–Te (5.26 Å) don't count, since on relaxing one of the two atoms goes back to its own site. A further pair was relaxed only with that potential, which puts Ag–Te (2.78 Å) higher, though it can misrank them."]}, "run_times": {"this_property": ["The learned potential PET-OMat, relaxations of a supercell with an antisite pair, 2 runs (64 atoms): 68 s (6 defect positions) and 2.0 min (4 defect positions) on 16 vCPUs (AMD EPYC).", "r²SCAN+rVV10 relaxation in a fixed cell, 13 runs (64 atoms, 4 k-points, spin-polarised): from 66 s (4 steps) to 21 min (38 steps) on 16 vCPUs, summing to 58 min.", "r²SCAN+rVV10 single point, 13 runs (64 atoms, spin-polarised): from 43 s (4 k-points) to 2.6 min (16 k-points) on 16 vCPUs (AMD EPYC), summing to 15 min.", "r²SCAN+rVV10 single point (8 atoms, 32 k-points, spin-polarised): 13 s on 4 vCPUs (AMD EPYC).", "r²SCAN+rVV10 single point (8 atoms, 128 k-points, spin-polarised): 20 s on 4 vCPUs (AMD EPYC).", "Together these used 21 vCPU-hours.", "Its runs, timed or not, include those on the perfect crystal."]}}